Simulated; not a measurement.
{"formula": "ZrNi9Zn2", "space_group": "P4/mmm", "property": "orbital make-up of the electronic states", "method": {"name": "r²SCAN, with Löwdin's projections of the states", "program": "our DFT code", "known_error": "In our tests on 61 crystals, our DFT code and VASP agreed within 0.05 eV on a centre and 1 point on a share nine times in ten, but another choice of orbitals often changes a share by 10 to 60% of itself, and typically moves a centre by 0.1 eV, or by 0.3 for an early metal's d and 0.7 for a metal's p."}, "notes": ["Our DFT code projects the states on free atoms' orbitals, made orthogonal by Löwdin's method, and our own script averages over energy, so counts and shares are approximate.", "A shell's centre is the mean energy of the middle 80% of its filled states, over all its element's atoms, and its marks are the means around their 10% and 90% points. Its count includes its share of the bonds, so a formally empty shell has one too.", "In our tests against measurement (in arXiv:1505.05245 and arXiv:2007.11150), r²SCAN put the d states of Zn and Cd 1.6 to 3.2 eV too high.", "Energies are from the Fermi level, and states are counted down to −12 eV, or −17 for Zr 4d and Zn 3d. A shell may have gaps between its marks, so its centre is a mean and needn't be a level. Weight in a distant band can pull a mark far out, and the centre too.", "Densities of states are of both spins, and are converged to about 5%, except beside narrow peaks and in dips. Those at the Fermi level are averaged over about 0.1 eV, so beside a steep edge they take in its tail.", "The rest of the states lies in shells that aren't named, such as most elements' outer s, or in no orbital, as between the atoms. Most metals' empty p shells aren't projected on, so their neighbours' counts and shares take in part of that weight.", "The remaining notes are on the crystal's structure and ground state.", "r²SCAN can give a metal moments that are too large, or that the real one lacks, and can choose the wrong order."], "caution": "The crystal's structure or ground state is in some doubt; see the notes after the results.", "values": {"filled_shells": {"Zr 4d": {"electrons_per_atom": 3.3, "centre_eV": -3.04, "lower_mark_eV": -4.8, "upper_mark_eV": -1.0}, "Ni 3d": {"electrons_per_atom": 8.9, "centre_eV": -1.87, "lower_mark_eV": -3.5, "upper_mark_eV": -0.6}, "Zn 3d": {"electrons_per_atom": 10.0, "centre_eV": -7.17, "lower_mark_eV": -7.4, "upper_mark_eV": -6.4}}, "states_at_the_fermi_level_per_eV_per_atom": 0.6, "mean_states_per_eV_per_atom_in_ranges_from_the_fermi_level": {"−1.5 to 0 eV": 2.02, "−0.3 to 0 eV": 0.76, "0 to 0.3 eV": 0.57, "0 to 1.5 eV": 0.43}, "shares_at_the_fermi_level_percent": {"Ni 3d": 79, "Zr 4d": 4, "Zn 3d": 1, "the rest": 17}, "states_at_the_fermi_level_per_eV_per_atom_of_its_element": {"Zr 4d": 0.27, "Ni 3d": 0.64, "Zn 3d": 0.019}}, "structure": {"cell": {"a": 3.63, "c": 10.586}, "sites": [["Zr", "1a", 0, 0, 0], ["Ni", "1c", 0.5, 0.5, 0], ["Ni", "2e", 0, 0.5, 0.5], ["Ni", "2h", 0.5, 0.5, 0.3382], ["Ni", "4i", 0, 0.5, 0.1797], ["Zn", "2g", 0, 0, 0.3409]], "relaxed_in": "r²SCAN", "starting_structure": "a calculated one from the Alexandria database"}, "ground_state": {"method": "r²SCAN", "program": "our DFT code", "energy_above_hull_meV_per_atom": 35, "magnetic_order": "ferromagnetic", "kind_of_order_is_decided_in_this_method": false}, "notes_on_the_results": {"notes": ["Within 1.5 eV of the Fermi level the density of states, per eV and atom and averaged over about 0.1 eV, is highest (2.85) at −1.25 eV. Within 1.5 eV of the Fermi level it is lowest (0.19) at +0.70 eV.", "The remaining notes are on the crystal's structure and ground state.", "The magnetic order is undecided, since the lowest states are too close to rank with confidence."]}, "run_times": {"this_property": ["Our DFT code, r²SCAN single point with density of states (12 atoms, 400 k-points, 2,268-point k-mesh for the density of states, spin-polarised): 43 s on 16 vCPUs (AMD EPYC)."]}}